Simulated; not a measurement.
{"formula": "MgVI6", "space_group": "R-3m", "property": "relaxed structure and formation energy", "method": {"name": "r²SCAN+U+rVV10 (U = 1 eV on V)", "program": "dft", "known_error": "On oxides and halides with a U in our tests, it missed measured formation enthalpies by 0.03 eV per atom and volumes by 2% on average. Its competing phases and elements may have used any of our builds. Put on one zero, their energies agreed within 0.13 meV per atom in nine of ten, but about one magnetic run in fifty ended in another state."}, "notes": ["A learned potential took the relaxation's first steps, and DFT finished it. No distortion of lower symmetry was looked for, except any that an order of spins or orbitals brings, so the crystal may be unstable against one.", "The values with spin–orbit coupling rest on a further run, with no atom moved and the spins started along c. All the others leave it out.", "The hull is built from a list of measured and predicted phases of these elements, in the same method. Most of those were relaxed by a learned potential and then loosely by DFT, which in a few left the potential's cell as it was.", "The energies of the metals with a U, and of O₂, F₂ and Cl₂, each have a shift that is fitted to measured formation enthalpies.", "The formation energy is relative to hcp Mg, V's fitted energy and solid I₂.", "Our list of phases has no other structure of this formula, so none was compared.", "Its gap is called direct or indirect in the zone of the magnetic cell, which is twice as large as the crystal's primitive cell and folds its bands.", "In our tests on five chlorides and bromides, the gap in r²SCAN with a U was up to 1.5 eV too narrow.", "r²SCAN+U+rVV10 can choose the wrong magnetic order, or give one to a crystal that really has none."], "caution": "Some of these results are doubtful; see the notes after them.", "values": {"formation_energy_eV_per_atom": -0.544, "energy_above_hull_meV_per_atom": 207, "band_gap_eV": 0.33, "gap_is_direct": false, "least_direct_gap_eV": 0.41, "density_g_per_cm3": 3.38, "volume_Å3_per_atom": 51.35, "magnetic_order": "antiferromagnetic", "kind_of_order_is_decided_in_this_method": true, "net_moment_μB_per_formula_unit": 0.0, "formation_energy_with_spin_orbit_eV_per_atom": -0.535, "band_gap_with_spin_orbit_eV": 0.34, "dimensions_of_bonding": 1, "is_polar": false, "nearest_neighbours_Å": {"V–I": 2.74, "Mg–I": 2.87}, "neighbours": {"Mg": "6 I at 2.87 Å [MgI₆ octahedron, angles 84 to 96°]", "V": "6 I at 2.74 Å [VI₆ octahedron]", "I": "1 V at 2.74 Å and 1 Mg at 2.87 Å"}, "shortest_distances_of_other_pairs_Å": {"Mg–V": 3.43}, "lowest_mixture_of_other_formulas": [{"formula": "VI3", "space_group": "P-1", "share_of_atoms": 0.5, "formation_energy_eV_per_atom": -0.585, "structure_is_by_analogy": true}, {"formula": "MgI2", "space_group": "P-3m1", "share_of_atoms": 0.375, "formation_energy_eV_per_atom": -1.223, "structure_is_from": "the Materials Project"}, {"formula": "I2", "share_of_atoms": 0.125}], "energy_above_that_mixture_meV_per_atom": 207}, "structure": {"cell": {"a": 14.412, "c": 6.852}, "sites": [["Mg", "3a", 0, 0, 0], ["V", "3b", 0, 0, 0.5], ["I", "18h", 0.0889, 0.9111, 0.2663]], "relaxed_in": "r²SCAN+U+rVV10 (U = 1 eV on V)", "before_relaxation": {"source": "a calculated one from the Alexandria database", "space_group": "R-3m", "cell": {"a": 15.128, "c": 6.872}, "sites": [["Mg", "3a", 0, 0, 0], ["V", "3b", 0, 0, 0.5], ["I", "18h", 0.0852, 0.9148, 0.2679]]}}, "notes_on_the_results": {"notes": ["Through its 6 I, Mg shares faces with 2 V. Through its 6 I, V shares faces with 2 Mg.", "The strongest bonds, judged by their lengths, form chains, and the shortest contact between those is I–I at 3.99 Å.", "Occupations of the d shells' natural orbitals, out of 1 for each spin, with U = 1 eV on V: V, majority 1.00, 0.53 × 2, 0.23 × 2 and minority 0.36 × 2, 0.12 × 2, 0.08.", "The electrons with a U may settle in several states, and this is the lowest that a search found in this cell.", "Spin–orbit coupling changes the gap by at most a third, and on average narrows the direct gaps by under a third of the least one, so the bands are taken not to be inverted by it."]}, "run_times": {"relaxation_and_ground_state": ["The learned potential PET-OMat, first guess at the structure, which DFT may not use (8 atoms): 8 s on 4 vCPUs (AMD EPYC).", "r²SCAN+U+rVV10 single point, 15 runs: from 5 s (8 atoms, 32 k-points, light settings) to 17 s (16 atoms, 8 k-points, spin-polarised, light settings) on 4 vCPUs (AMD EPYC), summing to 3.2 min.", "r²SCAN+U+rVV10 single point, 3 runs (spin-polarised): from 8 s (8 atoms, 128 k-points) to 17 s (16 atoms, 16 k-points, light settings) on 16 vCPUs, summing to 37 s.", "r²SCAN+U+rVV10 search for the lowest filling of the orbitals, 2 runs (spin-polarised, light settings): 32 s (16 atoms, 3 k-points) and 54 s (8 atoms, 5 k-points) on 4 vCPUs (AMD EPYC).", "r²SCAN+U+rVV10 relaxation, 5 runs (spin-polarised): from 8 s (8 atoms, 112 k-points, 2 steps) to 40 s (8 atoms, 54 k-points, 7 steps) on 16 vCPUs, summing to 1.9 min.", "r²SCAN+U+rVV10 single point with band energies, 3 runs (16 atoms, spin-polarised): from 22 s (18 k-points, bands at 11 k-points) to 75 s (64 k-points, bands at 68 k-points) on 16 vCPUs (Intel Xeon), summing to 2.4 min.", "r²SCAN+U+rVV10+SOC single point with band energies, 2 runs (16 atoms, 18 k-points): 48 s (with a search for the band edges over many further k-points) and 49 s (bands at 11 k-points) on 16 vCPUs (Intel Xeon).", "Together these used 2.0 vCPU-hours."]}}